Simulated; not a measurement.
{"formula": "HfTiAg", "space_group": "P4/nmm", "property": "relaxed structure and formation energy", "method": {"name": "r²SCAN", "program": "dft", "known_error": "On alloys and other crystals with few anions or none in our tests, it missed measured formation enthalpies by 0.05 eV per atom and volumes by 1.5% on average. Its competing phases and elements may have used any of our builds. Put on one zero, their energies agreed within 0.13 meV per atom in nine of ten, but about one magnetic run in fifty ended in another state."}, "notes": ["A learned potential took the relaxation's first steps, and DFT finished it. No distortion of lower symmetry was looked for, except any that an order of spins or orbitals brings, so the crystal may be unstable against one.", "The values with spin–orbit coupling rest on a further run, with no atom moved and the spins started along c. All the others leave it out.", "The hull is built from a list of measured and predicted phases of these elements, in the same method. Most of those were relaxed by a learned potential and then loosely by DFT, which in a few left the potential's cell as it was.", "In our tests the cohesive energies of 22 transition metals missed by 0.4 eV per atom on average, and a compound carries its elements' errors in proportion.", "The states at the Fermi level are averaged over about 0.1 eV.", "The formation energy is relative to hcp Hf, ω-Ti (lower in r²SCAN than its usual form) and fcc Ag.", "Our list of phases has no other structure of this formula, so none was compared."], "caution": "Some of these results are doubtful; see the notes after them.", "structure": {"origin_choice": 2, "cell": {"a": 3.471, "c": 9.31}, "sites": [["Hf", "2c", 0.25, 0.25, 0.2506], ["Ti", "2c", 0.25, 0.25, 0.9342], ["Ag", "2c", 0.25, 0.25, 0.5806]], "relaxed_in": "r²SCAN", "before_relaxation": {"source": "a calculated one from the Alexandria database", "space_group": "P4/nmm", "origin_choice": 2, "cell": {"a": 3.484, "c": 9.347}, "sites": [["Hf", "2c", 0.25, 0.25, 0.2483], ["Ti", "2c", 0.25, 0.25, 0.9358], ["Ag", "2c", 0.25, 0.25, 0.5821]]}}, "values": {"formation_energy_eV_per_atom": -0.045, "energy_above_hull_meV_per_atom": 30, "cohesive_energy_eV_per_atom": 4.68, "band_gap_eV": 0.0, "states_at_fermi_level_per_eV_per_atom": 0.52, "unenhanced_sommerfeld_coefficient_mJ_per_K2_per_mol_of_atoms": 1.23, "density_g_per_cm3": 9.9, "volume_Å3_per_atom": 18.69, "magnetic_order": "antiferromagnetic", "kind_of_order_is_decided_in_this_method": false, "net_moment_μB_per_formula_unit": 0.0, "formation_energy_with_spin_orbit_eV_per_atom": -0.048, "band_gap_with_spin_orbit_eV": 0.0, "states_at_fermi_level_with_spin_orbit_per_eV_per_atom": 0.53, "dimensions_of_bonding": 3, "is_polar": false, "nearest_neighbours_Å": {"Ti–Ti": 2.74, "Ag–Ag": 2.88, "Hf–Ag": 2.91}, "neighbours": {"Hf": "5 Ag (4 at 2.91 and 1 at 3.07 Å), 5 Ti (1 at 2.95 and 4 at 3.00 Å) and 4 Hf at 3.47 Å", "Ti": "8 Ti (4 at 2.74 and 4 at 3.47 Å), 5 Hf (1 at 2.95 and 4 at 3.00 Å) and 1 Ag at 3.29 Å", "Ag": "4 Ag at 2.88 Å, 5 Hf (4 at 2.91 and 1 at 3.07 Å) and 1 Ti at 3.29 Å"}, "lowest_mixture_of_other_formulas": [{"formula": "Hf2Ag", "space_group": "I4/mmm", "share_of_atoms": 0.5, "formation_energy_eV_per_atom": -0.105, "structure_is_from": "the Materials Project"}, {"formula": "Ti2Ag", "space_group": "I4/mmm", "share_of_atoms": 0.5, "formation_energy_eV_per_atom": -0.043, "structure_is_from": "the Materials Project"}], "energy_above_that_mixture_meV_per_atom": 30}, "notes_on_the_results": {"notes": ["The magnetic order is undecided, since the lowest states are too close to rank with confidence. Only some starts reach its moments, and DFT often gives such a metal moments that the real one lacks, so this one's may not be real.", "In its magnetic order, a distortion strains the crystal by up to 0.5% and shifts atoms by up to 0.02 Å, which is averaged out in the structure that is given."]}, "run_times": {"relaxation_and_ground_state": ["The learned potential PET-MAD, first guess at the structure, which DFT may not use (6 atoms): 10 s on 4 vCPUs (AMD EPYC).", "r²SCAN single point, 13 runs: from 8 s (6 atoms, 294 k-points, light settings) to 32 s (12 atoms, 150 k-points, spin-polarised, light settings) on 4 vCPUs (AMD EPYC), summing to 3.3 min.", "r²SCAN single point, 2 runs (12 atoms, spin-polarised): 12 s (144 k-points, light settings) and 27 s (384 k-points) on 16 vCPUs (AMD EPYC).", "r²SCAN relaxation, 2 runs (6 atoms, 324 k-points): 18 s (6 steps) and 18 s (5 steps) on 4 vCPUs (AMD EPYC).", "r²SCAN relaxation (12 atoms, 168 k-points, spin-polarised, 8 steps): 40 s on 16 vCPUs (AMD EPYC).", "r²SCAN single point with band energies (12 atoms, 384 k-points, bands at 288 k-points, spin-polarised): 51 s on 16 vCPUs (AMD EPYC).", "r²SCAN single point with density of states (12 atoms, 108 k-points, 864-point k-mesh for the density of states, spin-polarised): 50 s on 16 vCPUs (AMD EPYC).", "r²SCAN+SOC single point with density of states (12 atoms, 108 k-points, 864-point k-mesh for the density of states): 2.2 min on 16 vCPUs (AMD EPYC).", "Together these used 99 vCPU-minutes."]}}